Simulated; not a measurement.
{"formula": "WS2", "space_group": "P-6m2", "property": "refractive index and optical absorption", "method": {"name": "r²SCAN+rVV10 by independent particles, moved to HSE06's gap, without excitons, local fields, phonons or spin–orbit coupling", "program": "dft", "known_error": "In our tests on 54 crystals with direct gaps over 1.2 eV, it missed the refractive index measured below the gap by 3% on average, while Abbe numbers were about a quarter too high, and absorption near the edge was often only half the measured."}, "notes": ["Local fields would lower the index and the absorption most for light polarised perpendicular to its layers. In our tests on four layered semiconductors, that index less the one within the layers was 0.2 to 0.6 too high, so a large birefringence may be half the real one, and a small one many times too small or of the wrong sign. If p, d or f levels of W form a band edge, spin–orbit coupling mixes them, which can shrink the spread between polarisations.", "The onsets share the error of HSE06's gap. In our tests on 150 semiconductors to which it gave 1 to 4 eV, HSE06 missed the measured gap by 0.3 eV on average, and was up to about 1 eV too narrow in ionic ones.", "The remaining notes are on the crystal's structure and ground state.", "The gap in r²SCAN+rVV10 is typically 20 to 30% too narrow, by our tests."], "caution": "Some of these results are doubtful; see the notes after them.", "structure": {"cell": {"a": 3.169, "c": 19.319}, "sites": [["W", "1a", 0, 0, 0], ["W", "2h", "1/3", "2/3", 0.3233], ["S", "2g", 0, 0, 0.2424], ["S", "2g", 0, 0, 0.4042], ["S", "2h", "1/3", "2/3", 0.0809]], "relaxed_in": "r²SCAN+rVV10", "starting_structure": "a calculated one from the Alexandria database"}, "values": {"refractive_index_at_long_wavelengths": 3.24, "electronic_permittivity": 10.5, "refractive_index_at_589_nm": 3.78, "refractive_index_at_589_nm_by_polarisation": {"across c": 4.15, "along c": 2.9}, "birefringence_at_long_wavelengths": 0.715, "birefringence_at_589_nm": 1.246, "abbe_number": null, "onset_of_direct_absorption_at_1_per_μm_eV": 2.27, "onset_above_band_gap_eV": 0.58, "onset_of_direct_absorption_at_10_per_μm_eV": 2.39, "direct_absorption_at_589_nm_per_μm": 0, "efficiency_of_an_ideal_solar_cell_0.5_μm_thick_by_direct_absorption_percent": 11.8}, "measured": ["Measured on WS2 (3R, R3m): electronic permittivity 6.8 (along c, 77 K, derived from reflectance at 0.83 um, liquid-nitrogen temperature).", "Measured on WS2 (3R, R3m): electronic permittivity 19 (in the basal plane, 298 K, derived from reflectance at 0.83 um).", "Measured on WS2 (layered, uniaxial, P63/mmc): refractive index 2.44 (at 1550 nm, along c, spectroscopic ellipsometry).", "Measured on WS2 (P63/mmc): refractive index 3.75 (at 1550 nm, in the basal plane, spectroscopic ellipsometry).", "Measured on WS2 (P63/mmc): size of the birefringence 1.31 (roughly, optically negative, for light of 1,550 nm, by spectroscopic ellipsometry, on exfoliated multilayer flakes)."], "ground_state": {"method": "r²SCAN+rVV10", "program": "dft", "energy_above_hull_meV_per_atom": 8, "magnetic_order": "none"}, "notes_on_the_results": {"notes": ["Every transition is moved up by 0.35 eV, which makes the least direct gap 2.27 eV, as in HSE06. The band gap in HSE06 is 1.68 eV, and without phonons nothing is absorbed between the two.", "The transition across r²SCAN+rVV10's least direct gap, at H, is allowed: its Kane energy 2|p|²/m is 4.03 eV, as a mean over polarisations (6.0 across c and 0.00 along c). That is summed over the 3 transitions within about 0.03 eV of the lowest. Another strong transition lies only 0.11 eV higher, and isn't counted.", "Some polarisation reaches 1 per μm at 2.27 eV, and at 3.06 eV all of them do, a spread of 0.79 eV. By axis, it is first reached at 2.27 eV across c and 3.06 eV along c.", "Up to 9 eV, the mean ε₂, smoothed, has peaks of 15 at 3.3 eV, 11 at 5.3 eV and 12 at 6.8 eV.", "The mean index rises by 0.3426 from 656 to 486 nm, for an Abbe number of 8.1, which doesn't count, since the crystal absorbs at or near those wavelengths.", "Sunlight (AM1.5G) offers 23.0 mA/cm² above the band gap of 1.68 eV, of which a film 500 nm thick on a mirror, with no reflection at its front, absorbs 9.5 by direct transitions. With only the radiative loss of a perfect absorber with that gap, a film's efficiency would be 11.8%. With so indirect a gap a real film also absorbs with a phonon's help, as silicon does, and could be far more efficient.", "Spin–orbit coupling, which is left out, narrows the least direct gap by 0.25 eV, and may move the onsets by as much. The absorption at 589 nm could then be much stronger.", "The remaining notes are on the crystal's structure and ground state.", "The crystal lies 8 meV per atom above another structure of this formula, a measured one (COD 9012191) in space group P6_3/mmc."]}, "run_times": {"this_property": ["HSE06 single point with band energies (9 atoms, 162 k-points, bands at 2 k-points): 23 s on 16 vCPUs (AMD EPYC).", "r²SCAN+rVV10 single point with independent-particle optics, 2 runs (9 atoms, 162 k-points): 17 s (1 k-point for the optics, 30 empty bands) and 2.6 min (49 empty bands) on 4 vCPUs (AMD EPYC).", "Together these used 18 vCPU-minutes."]}}